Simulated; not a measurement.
{"formula": "UGeO4", "space_group": "I4_1/a", "property": "infrared spectrum", "method": {"name": "r²SCAN+U (U = 1 eV on uranium), from the harmonic vibrations at Γ and the Born charges, with those charges from Berry phases, and with the electronic permittivity in HSE06", "program": "dft", "known_error": "In our tests of r²SCAN on 200 measured infrared and Raman lines of 41 crystals, half of the frequencies were within 1.6% and nine in ten within 7%, soft ones worst, but no intensity was compared with a measurement; none of those tests was on a magnet."}, "notes": ["In our tests HSE06's electronic permittivity was 5% below the measured one in MnO, and 7 to 25% below PBEsol+U's in four oxides.", "By symmetry, the optical modes are 3Ag + 5Bg + 5Eg, seen in Raman spectra alone; 4Au + 4Eu, seen in infrared spectra alone; and 3Bu, seen in neither.", "Only a few kinds of bond are examined in naming a mode's motion, so it may also stretch others.", "The magnetic order has less symmetry than the atoms, and the modes are averaged over its domains, so any splitting that it causes is left out.", "The lines are at their harmonic, transverse frequencies. Stability away from Γ wasn't calculated. Intensities are areas, averaged over directions and for a mole of the formula as it's written. A relative one has the largest as 100, and is null where symmetry forbids the line. Brackets give the direction of the field that is absorbed. Only the main shares of the kinetic energy are given.", "The values leave out spin–orbit coupling.", "The remaining notes are on the crystal's structure and ground state.", "The ground state's moments on uranium are the spins alone, without the orbital moments that spin–orbit coupling brings. The real moments on uranium, and their order, may be quite different, or they may vanish.", "In our tests on UO₂, CeO₂ and CeF₃, the gap in r²SCAN+U was about 1 to 3 eV too narrow (against the measured gaps in Chen and Kaltsoyannis, J. Phys. Chem. C 126, 11426, 2022; Lukens et al., Chemical Science, 2023; and Itoh et al., Journal of Luminescence, 2009).", "With spin–orbit coupling a gap in r²SCAN+U is usually too narrow, so it needn't be nearer the real one than the gap without.", "r²SCAN+U can choose the wrong magnetic order, or give one to a crystal that really has none."], "caution": "The crystal's structure or ground state is in some doubt; see the notes after the results.", "structure": {"origin_choice": 2, "cell": {"a": 5.095, "c": 11.318}, "sites": [["U", "4a", 0, 0.25, 0.125], ["Ge", "4b", 0, 0.25, 0.625], ["O", "16f", 0.157, 0.0057, 0.2962]], "relaxed_in": "r²SCAN+U (U = 1 eV on uranium)", "starting_structure": "a calculated one from the Materials Project"}, "values": {"infrared_active_lines": 8, "strongest_line_cm-1": 667, "its_intensity_km_per_mol": 1816, "total_intensity_km_per_mol": 5789, "highest_polar_longitudinal_frequency_cm-1": 806, "lines": [{"frequency_cm-1": 114, "symmetry": "Eg", "relative_intensity": null, "raman_active": true, "kinetic_energy": "U 90%"}, {"frequency_cm-1": 117, "symmetry": "Au (∥ c)", "relative_intensity": 27, "raman_active": false, "kinetic_energy": "U 36%, Ge 34%, O 30%", "motion": "shifts GeO₄ groups"}, {"frequency_cm-1": 118, "symmetry": "Bg", "relative_intensity": null, "raman_active": true, "kinetic_energy": "U 63%, Ge 31%"}, {"frequency_cm-1": 173, "symmetry": "Eu (⊥ c)", "relative_intensity": 29, "raman_active": false, "kinetic_energy": "O 78%, U 17%"}, {"frequency_cm-1": 199, "symmetry": "Eg", "relative_intensity": null, "raman_active": true, "kinetic_energy": "O 50%, Ge 43%", "motion": "shifts GeO₄ groups"}, {"frequency_cm-1": 209, "symmetry": "Bg", "relative_intensity": null, "raman_active": true, "kinetic_energy": "Ge 44%, U 35%, O 21%", "motion": "shifts GeO₄ groups"}, {"frequency_cm-1": 247, "symmetry": "Eu (⊥ c)", "relative_intensity": 12, "raman_active": false, "kinetic_energy": "O 41%, Ge 40%, U 19%"}, {"frequency_cm-1": 251, "symmetry": "Au (∥ c)", "relative_intensity": 29, "raman_active": false, "kinetic_energy": "O 71%, Ge 29%", "motion": "bends GeO₄ groups"}, {"frequency_cm-1": 253, "symmetry": "Ag", "relative_intensity": null, "raman_active": true, "kinetic_energy": "O 100%", "motion": "turns GeO₄ groups"}, {"frequency_cm-1": 299, "symmetry": "Bu", "relative_intensity": null, "raman_active": false, "kinetic_energy": "O 100%", "motion": "turns GeO₄ groups"}, {"frequency_cm-1": 308, "symmetry": "Ag", "relative_intensity": null, "raman_active": true, "kinetic_energy": "O 100%", "motion": "bends GeO₄ groups"}, {"frequency_cm-1": 316, "symmetry": "Eg", "relative_intensity": null, "raman_active": true, "kinetic_energy": "O 68%, Ge 30%", "motion": "turns GeO₄ groups"}, {"frequency_cm-1": 361, "symmetry": "Eu (⊥ c)", "relative_intensity": 69, "raman_active": false, "kinetic_energy": "O 82%, Ge 17%", "motion": "stretches U–O"}, {"frequency_cm-1": 367, "symmetry": "Bg", "relative_intensity": null, "raman_active": true, "kinetic_energy": "O 97%", "motion": "bends GeO₄ groups"}, {"frequency_cm-1": 419, "symmetry": "Eg", "relative_intensity": null, "raman_active": true, "kinetic_energy": "O 93%", "motion": "bends GeO₄ groups"}, {"frequency_cm-1": 448, "symmetry": "Au (∥ c)", "relative_intensity": 34, "raman_active": false, "kinetic_energy": "O 91%", "motion": "bends GeO₄ groups"}, {"frequency_cm-1": 471, "symmetry": "Bg", "relative_intensity": null, "raman_active": true, "kinetic_energy": "O 90%", "motion": "bends GeO₄ groups"}, {"frequency_cm-1": 543, "symmetry": "Bu", "relative_intensity": null, "raman_active": false, "kinetic_energy": "O 100%", "motion": "bends GeO₄ groups"}, {"frequency_cm-1": 648, "symmetry": "Au (∥ c)", "relative_intensity": 18, "raman_active": false, "kinetic_energy": "O 90%", "motion": "stretches Ge–O antisymmetrically"}, {"frequency_cm-1": 658, "symmetry": "Bg", "relative_intensity": null, "raman_active": true, "kinetic_energy": "O 86%", "motion": "stretches Ge–O antisymmetrically"}, {"frequency_cm-1": 667, "symmetry": "Eu (⊥ c)", "relative_intensity": 100, "raman_active": false, "kinetic_energy": "O 83%, Ge 17%", "motion": "stretches Ge–O antisymmetrically"}, {"frequency_cm-1": 702, "symmetry": "Eg", "relative_intensity": null, "raman_active": true, "kinetic_energy": "O 86%", "motion": "stretches Ge–O antisymmetrically"}, {"frequency_cm-1": 748, "symmetry": "Bu", "relative_intensity": null, "raman_active": false, "kinetic_energy": "O 100%", "motion": "stretches Ge–O symmetrically"}, {"frequency_cm-1": 770, "symmetry": "Ag", "relative_intensity": null, "raman_active": true, "kinetic_energy": "O 100%", "motion": "stretches Ge–O symmetrically"}]}, "ground_state": {"method": "r²SCAN+U", "program": "dft", "energy_above_hull_meV_per_atom": 9, "magnetic_order": "antiferromagnetic"}, "notes_on_the_results": {"notes": ["The Born charges, as means over directions and each element's atoms, are 5.81 for U, 3.93 for Ge and −2.44 for O. A line's dipole needn't follow from the mean Born charges, since their principal values run from −3.08 to −1.40 for O.", "The remaining notes are on the crystal's structure and ground state.", "An order of the f orbitals strains the crystal by up to 0.5% and shifts atoms by up to 0.04 Å, which is averaged out in the structure that is given."]}, "run_times": {"this_property": ["r²SCAN+U finite-difference Γ-point phonons with their ground state (24 atoms, 64 k-points, spin-polarised): 3.9 h on 16 vCPUs (Intel Xeon).", "r²SCAN+U single point with Berry-phase polarisation, 73 runs (24 atoms, 90 k-points, spin-polarised): 2.5 to 12 min each on 16 vCPUs, summing to 6.7 h.", "HSE06 single point (24 atoms, 18 k-points, spin-polarised): 19 min on 16 vCPUs (Intel Xeon).", "HSE06 DFPT permittivity and Born charges with their ground state (24 atoms, 18 k-points, spin-polarised): 53 min on 32 vCPUs (Intel Xeon).", "Together these used 204 vCPU-hours."]}}